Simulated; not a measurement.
{"material": "amorphous Nb₂O₅", "defect": "Cl in place of O", "method": "These results are calculated by density functional theory, in the hybrid HSE06 unless a key names another functional. The film is modelled by 6 periodic cells, with no surface, which were chosen from 8 for a low energy and a wide gap. First the learned potential PET-MAD-S 1.6 quenched them from the melt at about 60 K/ps, with springs to keep hot anions from pairing. r²SCAN then aged each by keeping whichever of over 100 local disturbances lowered it, and r²SCAN+rVV10 relaxed it to zero stress. Plain r²SCAN then relaxed its atoms once more. Each site is a random O atom of a cell. The film only relaxes about the defect, and isn't melted or annealed with it, so an impurity that was there during growth may be bonded otherwise. Our plane-wave PAW DFT code relaxed each charge at fixed volume and spin, first in r²SCAN (500 eV) from distorted starts and from the neighbouring charges' structures, and then in HSE06 (450 eV) from the best of those, at Γ. Spin–orbit coupling and zero-point motion are left out. Charged cells have Kumagai and Oba's correction, and vertical levels that of Gake et al., both in our own code, with the film's dielectric constants from perturbation theory in r²SCAN, at Γ in one to three of its cells.", "known_error": "In our tests, mostly on vacancies, H and main-group guests in oxides and nitrides, a site's thermodynamic level in HSE06 moved by 0.05 eV in VASP at the same structures (root mean square), by 0.2 in a cell four times as large, and by 0.2 with 60% more starts, which moved a mean of six sites by 0.1. Most hardly moved, and a few by 1 eV or more. Those starts moved HSE06's vertical levels by 0.4 eV, and formation energies in both HSE06 and r²SCAN by 0.2, apart from two sites in Si₃N₄. Where we compared them, HSE06's gaps of such cells lay from about 1.5 eV under measured ones (SiO₂ and AlN) to about 1 over (Nb₂O₅), so whether a level near an edge is in a real film's gap isn't settled.", "check_against_measurements": "In HSE06, eleven vertical levels in amorphous oxides were 0.9 eV from measured absorption, photoemission and detrapping energies (root mean square), which misses our bar of 0.6, though an absorption also has the attraction that these leave out. The error in a change was 1.2 eV, against 2.1 for predicting none. HSE06's thermodynamic levels in two silicate glasses failed against redox potentials in melts: under 80% of pairs were in order, and changes were worse than predicting none. A melt compensates each charge and these cells don't, and the errors follow the defect's charge, by about 1 eV for each unit.", "warnings": ["Some of these results are doubtful; see the notes after them."], "definitions": "A level is the Fermi level at which two relaxed charges are equal in energy, whatever barrier lies between them. A vertical level keeps the atoms of its first charge, and has no attraction between electron and hole. Each method's edges are its own highest filled and lowest empty levels of the same cell with nothing added. They can be tail states, and they and the film's own traps can lie on the miscoordinated atoms that a fast quench leaves. U is the level at which a charge gains an electron less that at which it loses one. It is given only at sites where every carrier is on or beside the defect, so its mean needn't be the difference of the mean levels. A carrier counts as spread if under about half of it lies in a sphere of 15 atoms' volume. So small a cell can't hold a shallow, hydrogen-like state. A state with no unpaired electron is spin-restricted. Each method has its own state of each charge, which is the lowest that it found, except that one with a spread carrier has to be 0.7 eV lower to count, and one with a carrier trapped elsewhere 0.5 eV. Charges that weren't tried can be lower, as the film itself can trap further carriers. A bond is any contact within 0.45 Å of the covalent radii's sum that no third atom bridges at over 80°. Formation energies have the Fermi level at the method's own valence edge, and exchange atoms with Cl₂ molecules and O₂ molecules. They leave out what the glass itself gained, where undoing the defect shows a gain. An atom's spin or share is that in its Voronoi cell.", "charges_tried": ["+1", "0", "−1"], "site": "2 of 6", "place_angstrom": [8.63, 6.44, 7.97], "bonds_of_the_O_that_was_there_in_r2scan": "Nb at 1.97, Nb at 2.06, Nb at 2.19 Å", "the_host_cells_atoms_by_number_of_bonds_in_r2scan": {"Nb": {"4": 1, "5": 5, "6": 20, "7": 4}, "O": {"2": 50, "3": 23, "4": 2}}, "structure_before_relaxing_made_from_the_r2scan_host": {"lattice_angstrom": [[11.391, -0.51, 0.042], [-0.488, 11.584, 0.526], [0.043, 0.534, 10.915]], "positions_angstrom": {"Nb1": [5.26, 10.96, 2.83], "Nb2": [8.76, 9.0, 11.28], "Nb3": [1.95, 8.01, 8.81], "Nb4": [6.69, 5.4, 1.23], "Nb5": [4.83, 7.76, 6.17], "Nb6": [0.37, 0.76, 4.22], "Nb7": [-0.12, 10.13, 8.88], "Nb8": [10.24, 8.6, 3.94], "Nb9": [6.65, 6.08, 8.39], "Nb10": [3.52, 9.68, 0.13], "Nb11": [10.43, 5.07, 1.25], "Nb12": [1.67, 3.04, 1.54], "Nb13": [6.79, 10.19, 5.58], "Nb14": [8.67, 8.37, 7.57], "Nb15": [6.38, 10.34, 8.86], "Nb16": [2.92, 10.44, 4.98], "Nb17": [6.58, 2.56, 7.84], "Nb18": [9.64, 4.57, 8.52], "Nb19": [7.45, 6.84, 4.54], "Nb20": [3.63, 2.32, 9.85], "Nb21": [2.87, 5.06, 4.37], "Nb22": [8.82, 2.01, 4.93], "Nb23": [0.56, 8.46, 0.79], "Nb24": [5.5, 2.83, 3.35], "Nb25": [8.36, 11.47, 2.32], "Nb26": [11.1, 1.34, 9.71], "Nb27": [10.67, 5.27, 5.07], "Nb28": [3.59, 5.12, 7.64], "Nb29": [3.33, 1.75, 6.16], "Nb30": [3.07, 6.44, 1.17], "O31": [2.12, 3.67, 3.23], "O32": [10.57, 5.36, 3.07], "O33": [6.5, 6.59, 6.31], "O34": [5.41, 2.52, 9.53], "O35": [3.23, 4.17, 9.18], "O36": [8.13, 2.49, 6.68], "O37": [4.93, 9.71, 1.4], "O38": [3.04, 1.72, 8.12], "O39": [1.25, 2.47, 10.36], "O40": [4.11, 1.92, 4.41], "O41": [6.8, 0.62, 8.24], "O42": [-0.38, 12.03, 8.93], "O43": [7.72, 4.2, 8.6], "O44": [3.11, 11.46, 6.59], "O45": [9.39, 8.85, 9.34], "O46": [6.4, 5.88, 10.19], "O47": [10.06, 7.05, 0.84], "O48": [3.05, 3.86, 6.32], "O49": [1.02, 10.76, 4.89], "O50": [2.6, 4.69, 0.88], "O51": [3.16, 7.76, 10.23], "O52": [10.87, 7.31, 5.12], "O53": [7.07, 10.4, 3.59], "O54": [5.46, 1.19, 2.3], "O55": [9.95, 3.49, 4.77], "O56": [3.2, 8.7, 5.53], "O57": [7.1, 2.83, 4.18], "O58": [0.13, 9.07, 2.55], "O59": [0.27, 8.11, 9.55], "O60": [9.91, 10.48, 4.14], "O61": [1.52, 9.55, 7.83], "O62": [5.31, 2.24, 6.65], "O63": [1.63, 9.46, -0.65], "O64": [8.53, 4.79, 1.21], "O65": [10.33, 0.9, 5.34], "O66": [8.23, 8.64, 5.63], "O67": [2.51, 8.48, 1.42], "O68": [8.92, 9.64, 1.8], "O69": [7.43, 10.2, 10.33], "O70": [8.78, 7.67, 3.35], "O71": [0.76, 1.55, 2.6], "O72": [7.28, 0.09, 0.97], "O73": [0.87, 6.56, 0.96], "O74": [1.09, 5.4, 5.1], "O75": [6.99, 8.11, 8.61], "O76": [4.61, 4.4, 3.96], "O77": [5.0, 10.75, 4.81], "O78": [10.25, 2.72, 8.81], "O79": [8.7, 5.75, 5.27], "O80": [7.81, 10.2, 7.48], "O81": [2.1, 6.42, 7.87], "O82": [5.89, 3.76, 1.67], "O83": [7.66, 0.34, 5.22], "O84": [1.57, 1.62, 5.44], "O85": [11.38, 3.4, 1.16], "O86": [4.6, 9.93, 9.5], "O87": [5.85, 8.23, 4.63], "O88": [6.75, 5.88, 3.15], "O89": [10.29, 5.29, 10.01], "O90": [3.28, 10.69, 3.16], "O91": [3.26, 12.01, 11.03], "O92": [10.66, 4.99, 7.04], "O93": [3.22, 2.21, 0.83], "O94": [5.49, 4.56, 7.73], "O95": [4.72, 6.9, 8.0], "O96": [9.01, 1.27, 3.03], "O97": [2.77, 6.39, 3.11], "O98": [7.49, 7.8, 11.74], "O99": [4.89, 6.36, 1.27], "O100": [3.78, 6.2, 5.74], "O101": [10.0, 0.47, 0.26], "O102": [10.79, 9.83, 10.94], "O103": [10.41, 9.2, 7.25], "O104": [5.49, 9.49, 6.96], "Cl105": [8.63, 6.44, 7.97]}}, "gap_in_hse06_ev": 4.24, "gap_in_r2scan_ev": 3.14, "levels": [{"charges": "+1/0", "above_valence_edge_in_hse06_ev": 3.58, "below_conduction_edge_in_hse06_ev": 0.66, "above_valence_edge_in_r2scan_ev": 2.86, "notes_on_hse06": ["Here the spin changes on the atoms beside the Cl, and hardly on the Cl itself."]}, {"charges": "0/−1", "above_valence_edge_in_hse06_ev": 3.71, "below_conduction_edge_in_hse06_ev": 0.53, "above_valence_edge_in_r2scan_ev": 2.87, "notes_on_hse06": ["Here the spin changes on the atoms beside the Cl, and hardly on the Cl itself."]}], "vertical_levels": [{"from_charge": "0", "to_charge": "+1", "above_valence_edge_in_hse06_ev": 2.58, "below_conduction_edge_in_hse06_ev": 1.66}, {"from_charge": "−1", "to_charge": "0", "above_valence_edge_in_hse06_ev": 2.81, "below_conduction_edge_in_hse06_ev": 1.44}], "u_by_charge_in_hse06_ev": {"0": 0.14}, "states_in_hse06": [{"charge": "+1", "unpaired_electrons": 0, "lowest_of_the_charges_tried_at_fermi_levels": "below 3.58 eV", "formation_energy_in_hse06_ev": 0.02, "formation_energy_in_r2scan_ev": 0.73, "correction_included_in_hse06_ev": 0.1, "bonds_of_the_added_Cl": "Nb at 2.50, Nb at 2.52, Nb at 2.76 Å", "unpaired_electrons_tried_in_either_method": [0], "starts": {"HSE06": 1, "r²SCAN": 8}, "largest_force_ev_per_angstrom": 0.024, "relaxed_positions_of_atoms_that_moved_over_0.15_angstrom": {"Nb3": [1.95, 7.81, 8.84], "Nb5": [4.77, 7.83, 6.0], "Nb7": [0.0, 10.04, 8.8], "Nb8": [10.47, 8.57, 4.04], "Nb9": [6.23, 6.39, 8.42], "Nb14": [8.7, 8.77, 7.51], "Nb15": [6.3, 10.2, 8.91], "Nb17": [6.67, 2.35, 7.94], "Nb18": [9.75, 3.82, 8.65], "Nb26": [11.27, 0.71, 9.88], "Nb27": [10.65, 5.14, 5.23], "O39": [1.34, 2.02, 10.36], "O40": [4.24, 1.97, 4.5], "O42": [-0.07, 11.85, 8.69], "O43": [7.91, 3.59, 8.92], "O52": [10.94, 7.17, 5.18], "O55": [9.89, 3.48, 4.63], "O56": [3.16, 8.7, 5.32], "O61": [1.58, 9.33, 7.81], "O62": [5.31, 2.33, 6.77], "O64": [8.57, 4.9, 1.11], "O66": [8.05, 8.69, 5.68], "O70": [8.92, 7.76, 3.52], "O75": [6.93, 8.3, 8.58], "O78": [10.43, 2.06, 8.87], "O80": [7.81, 10.38, 7.49], "O81": [1.96, 6.24, 7.9], "O85": [11.47, 3.41, 1.31], "O87": [5.77, 8.2, 4.51], "O88": [6.88, 5.99, 3.11], "O89": [10.37, 4.74, 10.0], "O92": [10.52, 4.54, 7.03], "O94": [5.42, 4.75, 7.84], "O95": [4.5, 7.12, 8.02], "O101": [10.09, 0.37, 0.44], "O102": [10.83, 10.07, 10.87], "Cl105": [8.72, 6.33, 8.13]}}, {"charge": "0", "unpaired_electrons": 1, "carriers": "on or beside the defect", "lowest_of_the_charges_tried_at_fermi_levels": "above 3.58 eV and below 3.71 eV", "formation_energy_in_hse06_ev": 3.59, "formation_energy_in_r2scan_ev": 3.59, "bonds_of_the_added_Cl": "Nb at 2.49, Nb at 2.51, Nb at 2.70 Å", "atoms_with_most_spin": [{"atom": "Nb14", "spin": 0.73, "from_the_added_atom_angstrom": 2.5, "bonds": "O at 1.88, O at 1.97, O at 2.03, O at 2.04, O at 2.12, Cl at 2.51 Å"}], "unpaired_electrons_tried_in_either_method": [1], "starts": {"HSE06": 2, "r²SCAN": 10}, "largest_force_ev_per_angstrom": 0.028, "relaxed_positions_of_atoms_that_moved_over_0.15_angstrom": {"Nb3": [1.98, 7.8, 8.84], "Nb5": [4.74, 7.84, 5.96], "Nb7": [-0.05, 9.98, 8.78], "Nb8": [10.48, 8.58, 4.05], "Nb9": [6.17, 6.41, 8.46], "Nb12": [1.69, 3.04, 1.7], "Nb13": [6.67, 10.28, 5.5], "Nb14": [8.65, 8.65, 7.49], "Nb17": [6.65, 2.36, 7.93], "Nb18": [9.73, 3.81, 8.65], "Nb26": [11.25, 0.68, 9.84], "Nb27": [10.62, 5.14, 5.24], "O31": [2.21, 3.6, 3.34], "O33": [6.39, 6.74, 6.33], "O35": [3.1, 4.09, 9.15], "O39": [1.35, 1.94, 10.29], "O42": [-0.12, 11.8, 8.67], "O43": [7.91, 3.53, 8.98], "O50": [2.66, 4.71, 1.03], "O52": [10.95, 7.16, 5.17], "O55": [9.87, 3.49, 4.63], "O56": [3.11, 8.7, 5.27], "O61": [1.56, 9.28, 7.79], "O64": [8.57, 4.91, 1.11], "O66": [7.98, 8.75, 5.56], "O70": [8.96, 7.75, 3.51], "O75": [6.89, 8.27, 8.61], "O78": [10.43, 2.05, 8.84], "O80": [7.67, 10.35, 7.39], "O81": [1.94, 6.21, 7.94], "O83": [7.53, 0.43, 5.14], "O85": [11.48, 3.42, 1.3], "O87": [5.7, 8.16, 4.45], "O88": [6.9, 6.04, 3.11], "O89": [10.37, 4.71, 10.01], "O90": [3.19, 10.85, 3.08], "O92": [10.51, 4.55, 7.04], "O94": [5.41, 4.75, 7.83], "O95": [4.42, 7.11, 8.03], "O101": [10.09, 0.36, 0.42], "O102": [10.84, 10.05, 10.89], "O104": [5.38, 9.45, 6.83], "Cl105": [8.64, 6.24, 8.22]}}, {"charge": "−1", "unpaired_electrons": 2, "carriers": "on or beside the defect", "lowest_of_the_charges_tried_at_fermi_levels": "above 3.71 eV", "formation_energy_in_hse06_ev": 7.31, "formation_energy_in_r2scan_ev": 6.46, "correction_included_in_hse06_ev": -0.03, "bonds_of_the_added_Cl": "Nb at 2.48, Nb at 2.51, Nb at 2.70 Å", "atoms_with_most_spin": [{"atom": "Nb9", "spin": 0.76, "from_the_added_atom_angstrom": 2.5, "bonds": "O at 1.82, O at 2.05, O at 2.06, O at 2.06, O at 2.18, Cl at 2.48 Å"}, {"atom": "Nb14", "spin": 0.75, "from_the_added_atom_angstrom": 2.5, "bonds": "O at 1.90, O at 1.98, O at 2.04, O at 2.04, O at 2.08, Cl at 2.51 Å"}], "other_minima": [{"uncorrected_energy_over_this_in_hse06_ev": 0.19, "unpaired_electrons": 0, "carriers": "some trapped elsewhere in the film"}], "unpaired_electrons_tried_in_either_method": [0, 2], "starts": {"HSE06": 4, "r²SCAN": 15}, "largest_force_ev_per_angstrom": 0.02, "relaxed_positions_of_atoms_that_moved_over_0.15_angstrom": {"Nb3": [2.01, 7.78, 8.81], "Nb5": [4.73, 7.81, 6.0], "Nb7": [-0.01, 9.99, 8.79], "Nb8": [10.52, 8.58, 4.07], "Nb9": [6.24, 6.42, 8.5], "Nb13": [6.65, 10.27, 5.52], "Nb14": [8.66, 8.68, 7.52], "Nb17": [6.65, 2.4, 7.93], "Nb18": [9.76, 3.84, 8.67], "Nb26": [11.28, 0.72, 9.89], "Nb27": [10.61, 5.13, 5.23], "O33": [6.39, 6.73, 6.35], "O35": [3.09, 4.1, 9.14], "O39": [1.32, 2.05, 10.46], "O42": [-0.07, 11.82, 8.75], "O43": [7.95, 3.53, 8.98], "O49": [0.92, 10.61, 4.87], "O52": [10.97, 7.15, 5.2], "O55": [9.83, 3.49, 4.62], "O56": [3.11, 8.69, 5.28], "O61": [1.57, 9.28, 7.79], "O64": [8.59, 4.91, 1.14], "O66": [7.97, 8.76, 5.6], "O69": [7.53, 10.32, 10.34], "O70": [8.98, 7.77, 3.56], "O74": [1.01, 5.24, 5.04], "O75": [6.94, 8.35, 8.65], "O78": [10.48, 2.08, 8.86], "O80": [7.67, 10.4, 7.39], "O81": [1.89, 6.2, 7.94], "O83": [7.51, 0.42, 5.13], "O85": [11.48, 3.41, 1.31], "O87": [5.72, 8.16, 4.49], "O88": [6.91, 6.06, 3.12], "O89": [10.4, 4.74, 10.03], "O90": [3.17, 10.85, 3.1], "O92": [10.51, 4.53, 7.03], "O94": [5.38, 4.68, 7.8], "O95": [4.35, 7.05, 7.95], "O101": [10.04, 0.35, 0.39], "O102": [10.88, 10.05, 10.94], "O104": [5.38, 9.45, 6.84], "Cl105": [8.69, 6.28, 8.22]}}], "notes_on_the_results": {"warnings": ["A later check found that this learned potential's quench tends to leave Nb₂O₅ too open. We haven't tested how that affects the defects."]}}